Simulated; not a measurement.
{"formula": "Cd2OS", "space_group": "Cmc2_1", "property": "elastic stiffness", "method": {"name": "r²SCAN, from the stresses under strains of about 1% with the atoms relaxed, at 0 K", "program": "dft", "known_error": "In our tests of r²SCAN on semiconductors and insulators without moments, the bulk modulus was typically 6% from the measured one (167 crystals), and the shear modulus 4%, mostly too high (57). The strained cells have tetrahedra with Blöchl's correction."}, "notes": ["The constants are the independent ones, in Voigt's notation, with x along a and y in the plane of a and b.", "The first three moduli are a polycrystal's, as Hill's means of Reuss's and Voigt's bounds, and they give the sound speeds and the Debye temperature. The hydrostatic bulk modulus is a single crystal's, in the limit of zero pressure. The minimum conductivity is Cahill's estimate of what vibrations alone would carry in the same solid fully disordered, at high temperature, and isn't the crystal's.", "An elastically stable crystal can still have unstable vibrations.", "The remaining notes are on the crystal's structure and ground state.", "The gap of an oxide of Zn, Cd, In or tetravalent Sn in r²SCAN is often half the real one."], "caution": "Some of these results are doubtful; see the notes after them.", "values": {"bulk_modulus_GPa": 79.9, "shear_modulus_GPa": 15.9, "young_modulus_GPa": 44.7, "poisson_ratio": 0.41, "elastically_stable": true, "elastic_constants_GPa": {"C11": 129, "C12": 62.1, "C13": 60.7, "C22": 135, "C23": 75.6, "C33": 83.2, "C44": 21.0, "C55": 19.7, "C66": 5.2}, "density_g_per_cm3": 5.96, "hydrostatic_bulk_modulus_GPa": 77.2, "bulk_modulus_bounds_GPa": [77.2, 82.7], "shear_modulus_bounds_GPa": [12.7, 19.1], "universal_anisotropy_index": 2.6, "bulk_over_shear_modulus": 5.03, "young_moduli_along_x_y_z_GPa": [84.3, 65.5, 34.2], "linear_compressibilities_along_x_y_z_per_TPa": [3.09, 1.06, 8.8], "longitudinal_sound_speed_km_per_s": 4.12, "transverse_sound_speed_km_per_s": 1.63, "mean_sound_speed_km_per_s": 1.85, "debye_temperature_K": 206, "minimum_lattice_thermal_conductivity_W_per_m_K": 0.58}, "structure": {"cell": {"a": 3.66, "b": 13.643, "c": 6.087}, "sites": [["Cd", "4a", 0, 0.0644, 0], ["Cd", "4a", 0, 0.3306, 0.0594], ["O", "4a", 0, 0.0795, 0.6419], ["S", "4a", 0, 0.3188, 0.6351]], "relaxed_in": "r²SCAN", "starting_structure": "a calculated one from the Open Quantum Materials Database"}, "ground_state": {"method": "r²SCAN", "program": "dft", "energy_above_hull_meV_per_atom": 94, "magnetic_order": "none"}, "notes_on_the_results": {"notes": ["The crystal is so anisotropic that its polycrystal's shear modulus, and what follows from that, is only a rough guide.", "The remaining notes are on the crystal's structure and ground state.", "Another structure of this formula, one from Alexandria in space group I-42d, lies 22 meV per atom below the crystal."]}, "run_times": {"this_property": ["r²SCAN relaxation in a fixed cell for the elastic constants, 6 runs (8 atoms, 3,971 k-points): from 41 s (5 steps) to 3.1 min (6 steps) on 16 vCPUs, summing to 8.8 min."]}}